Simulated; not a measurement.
{"formula": "Pd4Cu3Sb2", "space_group": "C2/m", "property": "plasma frequency and Fermi velocity", "method": {"name": "r²SCAN", "program": "The DFT code and BoltzTraP2 26.3.1", "known_error": "In our tests on 28 metals, its plasma frequencies missed the measured ones by 13% in the median and were mostly too high, most of all in the magnets Fe and FeSn, at 1.7 and 2.6 times the measured."}, "notes": ["BoltzTraP2 interpolated the bands from 1214 irreducible k-points. The sums over the Fermi surface are at 300 K, without spin–orbit coupling. The plasma frequency is Drude's, unscreened. All electrons are taken to have one mean free path λ, which isn't calculated. Correlations that make electrons heavier are left out."], "structure": {"cell": {"a": 8.526, "b": 4.031, "c": 8.279, "beta": 105.85}, "sites": [["Pd", "4i", 0.015, 0, 0.3331], ["Pd", "4i", 0.3436, 0, 0.1025], ["Cu", "2a", 0, 0, 0], ["Cu", "4i", 0.347, 0, 0.4489], ["Sb", "4i", 0.3147, 0, 0.7642]], "relaxed_in": "r²SCAN", "starting_structure": "a calculated one from the Alexandria database"}, "values": {"plasma_frequency_eV": 5.3, "rms_fermi_velocity_1e5_m_per_s": 6.5, "resistivity_times_mean_free_path_1e-16_ohm_m2": 12.1, "lowest_plasma_frequency_eV": 4.56, "highest_plasma_frequency_eV": 6.27, "resistivity_times_mean_free_path_along_best_axis_1e-16_ohm_m2": 8.89, "resistivity_times_mean_free_path_along_worst_axis_1e-16_ohm_m2": 16.0}, "ground_state": {"method": "r²SCAN", "program": "dft", "energy_above_hull_meV_per_atom": 64, "magnetic_order": "none"}, "notes_on_the_results": {"notes": ["The plasma frequency is 6.27 eV at 15° from a, 4.90 along b and 4.56 at 15° from the normal to the ab plane, with a root mean square of 5.30. On their own k-mesh, these sums have 0.39 states per eV and atom at the Fermi level.", "The resistivity times λ is 8.89 × 10⁻¹⁶ Ω m² at 14° from a, 13.9 along b and 16.0 at 14° from the normal to the ab plane, with a harmonic mean of 12.1."]}, "run_times": {"this_property": ["r²SCAN single point with band energies, 6 runs (9 atoms, 320 k-points): from 10 s (bands at 164 k-points) to 21 s (bands at 320 k-points) on 16 vCPUs (AMD EPYC), summing to 1.7 min.", "BoltzTraP2, band interpolation and Boltzmann transport, 3 runs (9 atoms, 6 bands): from 6 s (418 irreducible k-points) to 15 s (1,214 irreducible k-points) on 4 vCPUs (AMD EPYC), summing to 28 s.", "Together these used 30 vCPU-minutes."]}}